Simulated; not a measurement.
{"formula": "Sc3Mg", "space_group": "P4/mmm", "property": "optical response and colour of a metal", "method": {"name": "r²SCAN", "program": "dft", "known_error": "In our tests on 21 metals, its reflectance near 633 nm missed the measured one by 4 percentage points in the median, but by 19 to 28 in copper, TiN and AuAl₂, and in an earlier test by 38 in VN."}, "notes": ["The spectrum is that of independent particles, without local fields or spin–orbit coupling. The free electrons' damping isn't calculated, but taken as 0.1 eV. The transitions between bands are smeared by 0.1 eV, and their lifetimes, which would smooth peaks and dips, are left out.", "A reflectance is a flat surface's at normal incidence, and the colour is that of its mirror reflection in daylight. They and ε are means over polarisations. The film is free-standing and has that mean ε, and the sunlight is AM1.5G. The sphere is far smaller than the wavelength, and a value for a range is a mean over photon energy.", "These are the figures of the magnetic order that is given, and can change much with that order. The plasma energy and colour can be far off if the moments are false.", "The lowest plasmon is taken as the first energy at which ε₁ rises through zero with an ε₂ under 2, or under 5 if that zero is sharp. The strongest peak of energy loss can lie far higher.", "The remaining notes are on the crystal's structure and ground state.", "r²SCAN can give a metal moments that are too large, or that the real one lacks, and can choose the wrong order."], "caution": "The crystal's structure or ground state is in some doubt; see the notes after the results.", "structure": {"cell": {"a": 3.333, "c": 8.806}, "sites": [["Sc", "1a", 0, 0, 0], ["Sc", "2h", 0.5, 0.5, 0.2547], ["Mg", "1b", 0, 0, 0.5]], "relaxed_in": "r²SCAN", "starting_structure": "a calculated one from the Alexandria database"}, "values": {"unscreened_plasma_energy_of_free_electrons_eV": 2.73, "least_unscreened_plasma_energy_over_polarisations_eV": 2.45, "polarisation_of_plasmon_and_onset": "across c", "lowest_plasmon_eV": 4.86, "interband_onset_eV": null, "width_of_clear_window_above_plasmon_eV": 0.0, "reflectance_percent": {"450 nm": 49, "550 nm": 53, "633 nm": 55, "650 nm": 56}, "permittivity_at_633_nm": {"ε1": -4.2, "ε2": 15}, "interband_ε2": {"0.5 eV": 75, "0.75 eV": 42, "1 eV": 29, "1.25 eV": 21, "1.5 eV": 19, "2 eV": 14, "3 eV": 9.1, "5 eV": 3.0}, "plasmonic_quality_−ε1/ε2_at_633_nm": 0.29, "colour_CIELAB": {"L*": 78, "a*": 1, "b*": 5, "C*": 5}, "sunlight_absorbed_by_an_opaque_piece_percent": 43, "daylight_through_a_10_nm_film_percent": 33, "width_of_hyperbolic_range_eV": 0.0, "absorption_of_a_small_sphere_in_water_um2_per_um3": {"400 to 700 nm": 23, "700 to 1350 nm": 6.7}, "mean_interband_ε2_from_800_to_2500_nm": 33}, "ground_state": {"method": "r²SCAN", "program": "dft", "energy_above_hull_meV_per_atom": 23, "magnetic_order": "ferromagnetic"}, "notes_on_the_results": {"notes": ["The free electrons' plasma energy is 2.73 eV (2.9 across c and 2.5 along c). The plasmon is given for light polarised across c, where the crystal conducts best. With the transitions between bands, the lowest plasmon lies at 4.86 eV, where that polarisation's ε₁ rises through zero and ε₂, with the free electrons' part, is 2.8. With such a loss a zero counts only if its width is under a fifth of its energy, and this one's width is 0.75 eV. By axis, the lowest plasmons are: 4.86 eV across c and none under 8 eV (a zero at 5.23 eV is too damped) along c.", "Up to 8 eV, the mean ε₂ of the transitions between bands has a local peak of 7.7 at 5.7 eV. For light polarised across c, the ε₂ of the transitions between bands is already over 1 at 0.3 eV, the lowest energy that is looked at, so no onset is given. It is over 1 at the plasmon, so no clear window, in which it would stay under 1, opens there.", "Between 0.5 and 5 eV, a small sphere of it in water absorbs with its most prominent peak at 4.32 eV, where its cross-section for each volume is 102 μm² per μm³ and ε is −2.3 + 3.9i for the polarisation that absorbs most. The sphere's plasmon needs ε₁ near −3.5 and a small ε₂.", "From 4.87 eV to 5.22 eV, ε₁ is negative for one polarisation and positive for another, and that is the widest of several such stretches. But to count as hyperbolic it has to be larger in size than ε₂ in both, and no such range is 0.05 eV wide. Within that stretch it comes nearest at 4.99 eV, where ε is 1.1 + 2.8i across c and −1.4 + 3.3i along c.", "The remaining notes are on the crystal's structure and ground state.", "Learned potentials relaxed some other structures of this formula and put them higher, and DFT didn't calculate them, so one may still be lower."]}, "run_times": {"this_property": ["r²SCAN single point with independent-particle optics (4 atoms, 2,352 k-points, 1,176-point k-mesh for the optics, 67 bands, k·p interpolation between the k-points, spin-polarised): 2.1 min on 4 vCPUs (AMD EPYC)."]}}